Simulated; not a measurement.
{"formula": "LaNi6Si4", "space_group": "P-6m2", "property": "Bader charges", "method": {"name": "r²SCAN, with Bader's analysis of the density", "program": "our DFT code", "known_error": "In our tests on over 100 crystals, our DFT code's and VASP's mean charges of an element differed by 0.01 e in the median, and by about 0.3 e at most, in perchlorates, where our DFT code's match a calculation with all the electrons."}, "notes": ["Sites are numbered by element in the order of the structure's list, and are given only where an element's atoms differ by 0.05 e or more.", "A Bader charge is not an oxidation state: in a salt it's usually smaller, and in an alloy it also counts how the atoms share the space.", "Our own script averages the atoms' charges, and gives any maximum of the density on a bond between two like atoms of a non-metal or metalloid to those atoms.", "Electrons between the atoms, as in an electride, count as an atom's unless the density has a maximum there."], "values": {"mean_charges_e": {"La": 1.46, "Ni": -0.31, "Si": 0.1}, "charges_of_unlike_sites_e": {"Si1": 0.28, "Si2": 0.04}, "mean_basin_volumes_Å3": {"La": 18.5, "Ni": 12.2, "Si": 12.8}}, "structure": {"cell": {"a": 6.617, "c": 3.769}, "sites": [["La", "1a", 0, 0, 0], ["Ni", "3j", 0.5354, 0.4646, 0], ["Ni", "3k", 0.207, 0.793, 0.5], ["Si", "1c", "1/3", "2/3", 0], ["Si", "3k", 0.7979, 0.2021, 0.5]], "relaxed_in": "r²SCAN", "starting_structure": "a calculated one from the Alexandria database"}, "ground_state": {"method": "r²SCAN", "program": "our DFT code", "energy_above_hull_meV_per_atom": 49, "magnetic_order": "none"}, "run_times": {"this_property": ["Our DFT code, r²SCAN single point with Bader charges (11 atoms, 832 k-points): 57 s on 4 vCPUs (AMD EPYC)."]}}